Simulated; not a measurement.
{"material": "amorphous SiO₂/largely crystalline HfO₂ with an oxide layer of 75% Sr and 25% Pr", "family": "dipole layers between amorphous silica and largely crystalline hafnia", "design": {"dopant": "Sr", "codopant": "Pr", "share": 25}, "added_cations_1e14_per_cm2": {"Pr": 1.81, "Sr": 5.44}, "method": "Learned potentials made this structure. NEP89 quenched the two films, and PET-MAD relaxed them, and then, with every mass set to 25 u, melted the middle of the stack at 5000 K, held it at 3200 K for 4.5 ps, cooled it to 1400 K in 9 ps and then to 100 K, and relaxed it. r²SCAN in our DFT code at 500 eV (PAW, Γ point, dipole correction) then relaxed it for up to 12 steps, towards 0.12 eV/Å. Atoms tagged 0 stayed where the potentials put them, and those tagged 2 moved as one body. The undoped stacks' and crystalline oxides' values were calculated beforehand in our DFT code, with the same PAW files. A threshold shift is the vacuum step of a blank, which is the same stack with a layer of HfO₂, less this stack's. The learned potential is poor for open 4f shells, so it melted La in place of Pr, and only the DFT relaxation tells the two apart. There Pr is trivalent, with its 4f electrons held in the core, so their levels are left out of the gap.", "check_against_measurements": "This method missed its check: for six elements, differences between mean shifts were 0.32 V off, where 0.25 was allowed and predicting no change gives 0.44. That supports a large change's direction, and not its size. The other quantities are unchecked. No measured shift was compared for Pr. Measured with Sr alone, in other stacks: the most negative of five caps of unknown dose (Kirsch et al., Applied Physics Letters, 2008), whose shifts were 0.25 to 0.6 V in size (Sivasubramani et al., VLSI Symposium 2007).", "limits": "There is no silicon channel, gate metal or fixed charge, and the layer was put at the interface by hand. The potentials have no explicit long-range electrostatics. PET-MAD's energies favour large dipoles more than r²SCAN's do, so it probably exaggerates differences between layers. The slab's free faces can set its gap. The melt's height is fixed by an assumed volume for each oxide, which the added thickness mostly repeats.", "note": "This is one small glass. Its step scatters from glass to glass by 0.6 to 1.2 V, depending on the layer, so only the mean of many is a prediction. A state's shares are as our DFT code divides it among the atoms, and another division would give other shares.", "caution": "Some of these results are doubtful; see the notes after them.", "zero_of_the_shifts": "The blank only adds HfO₂ to HfO₂, which should shift nothing, yet its vacuum step lies 0.26 ± 0.05 V from that of the stack with no layer, for an unknown cause. So the zero of these shifts is unsure by about that much, and those from the blank were mostly more negative than the measured ones.", "threshold_shift_of_all_cells_V": {"mean": -0.888, "standard_error": 0.077, "cells": 127, "mean_from_the_stack_with_no_layer": -0.621}, "r2SCAN": {"vacuum_step_hafnia_less_silica_eV": 0.487, "slab_gap_eV": 3.418, "highest_filled_state_shares": {"O": 0.94, "Si": 0.0, "Hf": 0.04, "Sr": 0.02, "Pr": 0.0}, "lowest_empty_state_shares": {"O": 0.62, "Si": 0.14, "Hf": 0.01, "Sr": 0.1, "Pr": 0.14}, "threshold_shift_V": -1.261, "largest_force_left_eV_per_angstrom": 0.086, "dopants": {"Pr": {"effective_coordination_number": 3.96, "oxygen_bond_angstrom": 2.33, "share_of_its_oxygens_on_Si": 0.86, "share_of_its_oxygens_on_Hf": 0.0}, "Sr": {"effective_coordination_number": 4.63, "oxygen_bond_angstrom": 2.487, "share_of_its_oxygens_on_Si": 0.58, "share_of_its_oxygens_on_Hf": 0.54}}, "Si_O_Si_bridges": 41, "oxygens_on_one_Si": 14, "O_O_bonds": 0}, "structure_from_the_learned_potentials": {"cell_angstrom": [10.5, 10.5, 29.0], "elements": "O O O O O O Si O O O O Si O Si O O O O O O Si Si O O O Si O O Si Si O O Si O O O Si Si O O O Si O Si O Si O O O O O Si Si Si O O Si Si O Si O Si O Si O O O Si O O O Si O O O Hf O O O Hf Hf Hf O O O Hf Hf O O O O O O O O O O O Hf O O Hf O Hf O Hf O O Hf Hf O O Hf O O Hf Hf Hf O O O O O Hf Hf Hf O O O O O O Hf O O O Hf Hf O O Hf Hf O O Sr O Sr O O Sr Sr O O Pr Sr Pr O O O O Sr", "tags": "10001101011011010100010001101011110100110100101110011000110110110010001012112222121121221212222111111221211221212112211222212111121221121112221211111111111111111", "positions_angstrom": [[9.656, 1.324, 14.22], [0.661, 9.747, 8.088], [6.392, 0.08, 5.823], [7.056, 6.276, 7.713], [9.898, 2.166, 11.774], [6.627, 4.589, 9.668], [3.548, 4.322, 8.335], [1.571, 2.288, 13.163], [1.014, 5.761, 5.465], [1.936, 9.141, 10.437], [0.647, 5.492, 16.469], [2.032, 4.522, 5.764], [3.19, 7.052, 11.457], [5.836, 9.557, 9.658], [0.21, 8.219, 5.97], [8.854, 2.042, 9.388], [8.786, 9.761, 6.813], [3.459, 5.319, 9.603], [6.623, 9.384, 8.237], [3.448, 2.837, 8.982], [7.683, 5.137, 8.644], [5.851, 9.431, 12.493], [4.848, 4.446, 7.366], [6.923, 8.059, 5.888], [3.56, 4.6, 5.112], [10.43, 5.498, 9.272], [7.298, 5.078, 13.554], [0.083, 6.417, 7.877], [1.548, 10.289, 9.329], [8.781, 2.547, 7.837], [1.329, 7.332, 14.49], [0.994, 6.151, 10.346], [0.269, 1.305, 12.971], [6.148, 8.313, 13.566], [0.452, 0.403, 5.71], [0.23, 3.853, 9.636], [10.4, 6.648, 6.266], [6.131, 1.59, 6.391], [6.11, 0.498, 12.87], [7.983, 0.48, 16.25], [1.228, 3.154, 5.315], [3.432, 8.58, 10.881], [7.602, 1.926, 6.95], [0.953, 1.858, 6.276], [0.875, 1.171, 9.913], [5.069, 4.354, 5.759], [8.893, 5.788, 9.65], [4.494, 8.547, 9.65], [5.848, 3.231, 12.063], [2.431, 1.623, 6.886], [10.278, 2.245, 7.33], [2.288, 3.765, 13.404], [10.254, 2.349, 10.163], [3.51, 1.493, 8.078], [5.62, 2.829, 5.439], [5.017, 1.381, 7.544], [0.616, 5.985, 14.957], [8.184, 5.229, 14.907], [8.871, 6.285, 5.78], [2.481, 5.716, 10.844], [0.723, 10.32, 12.756], [7.275, 6.494, 6.121], [9.543, 6.104, 14.434], [9.372, 0.11, 15.487], [2.263, 4.556, 7.376], [8.531, 4.134, 7.706], [5.466, 0.565, 10.022], [10.399, 9.663, 6.643], [6.222, 5.468, 5.366], [3.064, 0.186, 8.887], [0.282, 0.348, 16.304], [7.186, 9.444, 6.702], [7.574, 1.544, 20.152], [4.075, 10.312, 23.875], [3.969, 0.334, 16.331], [9.285, 8.216, 19.774], [9.312, 2.666, 21.874], [7.572, 7.872, 23.83], [7.577, 10.315, 23.878], [5.823, 3.913, 23.458], [5.824, 2.904, 19.732], [7.574, 1.255, 22.353], [5.715, 4.284, 18.069], [4.065, 1.505, 20.129], [4.073, 2.619, 23.825], [0.56, 0.234, 18.549], [4.078, 6.5, 22.352], [9.325, 0.136, 22.064], [4.15, 9.454, 12.076], [4.072, 5.063, 23.883], [2.222, 9.465, 18.068], [2.318, 2.659, 21.873], [0.578, 5.059, 23.888], [9.32, 7.913, 21.872], [5.827, 0.136, 22.061], [9.305, 4.337, 18.128], [7.533, 5.942, 16.208], [2.741, 4.101, 17.974], [2.396, 2.864, 19.7], [7.541, 6.765, 20.143], [7.537, 4.072, 19.87], [5.827, 9.165, 23.45], [5.82, 2.663, 21.87], [4.098, 5.483, 18.687], [7.573, 5.064, 23.887], [9.328, 2.984, 19.754], [9.18, 9.187, 14.797], [0.568, 2.617, 23.828], [9.322, 3.914, 23.462], [5.859, 8.186, 19.713], [5.826, 5.384, 22.068], [5.973, 9.534, 18.034], [7.574, 6.503, 22.358], [4.096, 6.779, 20.26], [4.089, 9.245, 19.807], [2.328, 9.162, 23.451], [0.578, 6.497, 22.355], [7.602, 0.32, 18.443], [2.36, 6.692, 18.33], [2.334, 7.908, 21.866], [7.567, 2.621, 23.831], [4.082, 7.87, 23.823], [9.326, 5.387, 22.076], [2.323, 8.159, 19.733], [4.074, 1.25, 22.35], [0.493, 5.645, 18.495], [0.552, 6.794, 20.218], [0.584, 9.295, 20.007], [0.594, 1.526, 20.215], [0.583, 7.868, 23.822], [9.296, 9.604, 18.235], [2.326, 5.381, 22.065], [9.325, 9.166, 23.456], [5.789, 1.586, 18.178], [9.412, 1.663, 18.266], [0.576, 10.308, 23.881], [7.546, 5.541, 18.375], [4.098, 0.189, 18.303], [2.259, 1.521, 18.187], [2.323, 0.133, 22.062], [0.574, 1.249, 22.355], [2.324, 3.913, 23.458], [4.115, 4.068, 20.126], [5.827, 7.912, 21.866], [6.939, 8.438, 15.854], [2.521, 4.491, 11.908], [6.001, 5.654, 11.665], [1.18, 4.626, 14.187], [8.568, 3.673, 15.177], [4.297, 2.775, 16.368], [10.124, 8.199, 12.932], [3.666, 3.447, 14.1], [9.301, 6.846, 18.285], [4.428, 1.747, 11.611], [2.197, 9.427, 15.58], [7.553, 2.611, 13.308], [7.548, 9.347, 19.987], [6.594, 8.976, 11.037], [5.768, 6.816, 18.205], [0.669, 4.05, 19.778], [10.478, 2.985, 16.37]]}, "structure_after_r2SCAN": {"cell_angstrom": [10.5, 10.5, 29.0], "elements": "O O O O O O Si O O O O Si O Si O O O O O O Si Si O O O Si O O Si Si O O Si O O O Si Si O O O Si O Si O Si O O O O O Si Si Si O O Si Si O Si O Si O Si O O O Si O O O Si O O O Hf O O O Hf Hf Hf O O O Hf Hf O O O O O O O O O O O Hf O O Hf O Hf O Hf O O Hf Hf O O Hf O O Hf Hf Hf O O O O O Hf Hf Hf O O O O O O Hf O O O Hf Hf O O Hf Hf O O Sr O Sr O O Sr Sr O O Pr Sr Pr O O O O Sr", "tags": "10001101011011010100010001101011110100110100101110011000110110110010001012112222121121221212222111111221211221212112211222212111121221121112221211111111111111111", "positions_angstrom": [[9.824, 1.451, 14.025], [0.661, 9.747, 8.088], [6.392, 0.08, 5.823], [7.056, 6.276, 7.713], [9.954, 2.304, 11.682], [6.606, 4.574, 9.626], [3.548, 4.322, 8.335], [1.741, 2.303, 12.891], [1.014, 5.761, 5.465], [1.941, 9.133, 10.399], [0.831, 5.734, 16.124], [2.032, 4.522, 5.764], [3.226, 7.091, 11.407], [5.836, 9.604, 9.649], [0.21, 8.219, 5.97], [8.862, 2.047, 9.374], [8.786, 9.761, 6.813], [3.473, 5.427, 9.493], [6.623, 9.384, 8.237], [3.448, 2.837, 8.982], [7.683, 5.137, 8.644], [5.881, 9.437, 12.46], [4.848, 4.446, 7.366], [6.923, 8.059, 5.888], [3.56, 4.6, 5.112], [10.425, 5.521, 9.264], [7.42, 5.097, 13.332], [0.083, 6.417, 7.877], [1.552, 10.303, 9.319], [8.781, 2.547, 7.837], [1.474, 7.414, 14.038], [0.991, 6.197, 10.319], [0.38, 1.389, 12.769], [6.138, 8.283, 13.497], [0.452, 0.403, 5.71], [0.256, 3.891, 9.549], [10.4, 6.648, 6.266], [6.131, 1.59, 6.391], [6.164, 0.485, 12.867], [8.158, 0.703, 15.943], [1.228, 3.154, 5.315], [3.451, 8.622, 10.855], [7.602, 1.926, 6.95], [0.953, 1.858, 6.276], [0.886, 1.212, 9.833], [5.069, 4.354, 5.759], [8.89, 5.792, 9.644], [4.508, 8.582, 9.628], [5.924, 3.208, 12.047], [2.431, 1.623, 6.886], [10.278, 2.245, 7.33], [2.355, 3.816, 13.18], [10.287, 2.401, 10.079], [3.51, 1.493, 8.078], [5.62, 2.829, 5.439], [5.017, 1.381, 7.544], [0.74, 6.116, 14.59], [8.341, 5.349, 14.638], [8.871, 6.285, 5.78], [2.507, 5.799, 10.744], [0.76, 10.411, 12.453], [7.275, 6.494, 6.121], [9.665, 6.226, 14.086], [9.561, 0.246, 15.266], [2.263, 4.556, 7.376], [8.531, 4.134, 7.706], [5.45, 0.607, 9.983], [10.399, 9.663, 6.643], [6.222, 5.468, 5.366], [3.064, 0.186, 8.887], [0.499, 0.507, 16.015], [7.186, 9.444, 6.702], [7.773, 1.855, 19.792], [4.277, 10.629, 23.514], [4.13, 0.555, 15.988], [9.478, 8.503, 19.418], [9.514, 2.982, 21.512], [7.774, 8.188, 23.468], [7.779, 10.631, 23.516], [6.025, 4.23, 23.096], [6.017, 3.2, 19.381], [7.776, 1.571, 21.991], [5.913, 4.569, 17.727], [4.259, 1.81, 19.751], [4.275, 2.936, 23.463], [0.763, 0.51, 18.23], [4.28, 6.816, 21.99], [9.527, 0.452, 21.702], [4.166, 9.494, 12.049], [4.274, 5.379, 23.522], [2.427, 9.747, 17.752], [2.52, 2.976, 21.511], [0.78, 5.376, 23.526], [9.522, 8.23, 21.511], [6.029, 0.453, 21.699], [9.501, 4.621, 17.796], [7.71, 6.128, 15.898], [2.956, 4.386, 17.615], [2.593, 3.163, 19.346], [7.738, 7.068, 19.781], [7.729, 4.368, 19.534], [6.029, 9.481, 23.088], [6.022, 2.979, 21.508], [4.299, 5.775, 18.328], [7.775, 5.38, 23.526], [9.526, 3.273, 19.407], [9.352, 9.318, 14.588], [0.77, 2.934, 23.467], [9.524, 4.23, 23.101], [6.051, 8.478, 19.367], [6.028, 5.7, 21.706], [6.151, 9.821, 17.705], [7.776, 6.819, 21.996], [4.297, 7.082, 19.886], [4.283, 9.544, 19.473], [2.53, 9.478, 23.089], [0.78, 6.813, 21.994], [7.787, 0.609, 18.117], [2.557, 6.987, 17.95], [2.536, 8.225, 21.504], [7.769, 2.937, 23.469], [4.284, 8.186, 23.462], [9.528, 5.703, 21.714], [2.522, 8.439, 19.387], [4.276, 1.567, 21.989], [0.68, 5.94, 18.142], [0.753, 7.094, 19.847], [0.78, 9.588, 19.673], [0.799, 1.838, 19.858], [0.785, 8.184, 23.46], [9.488, 9.885, 17.894], [2.528, 5.698, 21.704], [9.527, 9.482, 23.094], [5.984, 1.87, 17.822], [9.615, 1.938, 17.924], [0.778, 10.625, 23.519], [7.745, 5.805, 18.051], [4.293, 0.458, 17.969], [2.437, 1.825, 17.812], [2.525, 0.45, 21.7], [0.776, 1.566, 21.993], [2.526, 4.229, 23.096], [4.307, 4.379, 19.776], [6.029, 8.228, 21.504], [7.121, 8.586, 15.687], [2.611, 4.511, 11.702], [5.9, 5.571, 11.646], [1.21, 4.656, 13.912], [8.762, 3.819, 14.978], [4.442, 3.02, 16.103], [10.172, 8.31, 12.652], [3.739, 3.555, 13.873], [9.493, 7.139, 17.915], [4.471, 1.707, 11.713], [2.396, 9.512, 15.334], [7.699, 2.636, 13.256], [7.74, 9.647, 19.64], [6.623, 9.035, 11.001], [5.973, 7.12, 17.827], [0.877, 4.35, 19.406], [10.734, 3.191, 16.108]]}, "notes_on_the_results": {"known_limit": "Where our DFT code holds a lanthanide's 4f shell in the core, it uses pslibrary's PAW files with an added f projector. That projector was set by agreement with VASP, so a repeat in VASP isn't wholly independent. "}, "run_times": ["melt and quench of 2 cells with the learned potential PET-MAD, 64 runs (161 atoms): 2,069 to 5,123 s each on 4 vCPUs (AMD EPYC, Intel Xeon).", "r²SCAN relaxation in our DFT code, 127 runs (161 atoms): 134 to 1,292 s each on 16 vCPUs (AMD EPYC, Intel Xeon).", "HSE06 single point in our DFT code, 4 runs (161 atoms): 418 to 782 s each on 16 vCPUs (AMD EPYC, Intel Xeon)."]}